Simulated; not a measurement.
{"reaction": "BCl3(OH2) → BCl3 + H2O", "what": "Loss of OH2 from aquatrichloroboron as a neutral molecule, in the gas", "ligands": {"OH2": "aqua"}, "about": "Each species is calculated as one uncharged molecule in vacuum, in its lowest form found, whatever its form in a real solid, liquid or vapour. Molecules are chosen to fill series, and some have never been made.", "series": ["Loss of OH2 from MCl3(OH2) as a neutral molecule, in the gas", "Loss of L from BCl3L as a neutral molecule, in the gas", "Loss of OH2 from B(OH2)Z3 as a neutral molecule, in the gas"], "method": {"program": "The DFT code, in Gaussian basis sets, with all electrons and scalar relativity (X2C).", "structures": "Shapes, conformers and spins were searched with the learned potential OrbMol-v2. The lowest few of each spin were then relaxed in PBE0-D3(BJ), which also gave the harmonic vibrations. That used x2c-TZVPPall on C and H, and the energies' basis on other atoms.", "energies": "Single points on those structures, each with a search for lower electronic states, in x2c-TZVPPall (quadruple zeta from K on) with added diffuse functions, and with no counterpoise correction. Open shells are unrestricted, and so is a singlet where that lowers it. Each species has the spin that is lowest in ωB97M-V, which is the main method. ωB97M(2) is a double hybrid.", "CCSD(T)": "On restricted Hartree–Fock orbitals, in x2c-TZVPPall, plus MP2's change on going to x2c-QZVPPall with added diffuse functions. Hf to Hg instead have cc-pwCVTZ-PP and cc-pwCVQZ-PP, with core potentials. The valence is correlated, with any shells just under it, and the rest is frozen. It isn't extrapolated to a complete basis.", "thermal_terms": "An ideal gas at 1 bar, of rigid rotors with PBE0-D3(BJ)'s unscaled harmonic vibrations. The entropy of modes under about 100 cm⁻¹ is damped by Grimme's formula. Only one conformer counts, so entropies and free energies of floppy molecules are rough. All the methods share these terms, and the spin–orbit shift.", "charges_and_bond_orders": "Intrinsic charges and spin populations come from the DFT code's own form of intrinsic atomic orbitals, and bond orders are Wiberg–Mayer indices in similar orbitals.", "spin_orbit_coupling": "Only degenerate radicals' first-order lowering is counted, from their PBE0 orbitals, or for a free atom from the DFT code's built-in PBE atom."}, "check_against_measurements": "On 25 measured binding enthalpies of neutral ligands (mostly CO on transition metals, and amines and ethers on group 13), ωB97M-V is off by a mean of 13 kJ/mol (12%), and misses the marks that were set beforehand. Its changes between like molecules are 52% off, and 23 of the 27 clear ones have the right sign. The other methods' mean errors are PBE0-D3(BJ) 14% (a miss), r²SCAN-D4 17% (a miss), ωB97M(2) 27% (a miss), CCSD(T) 9.9% on 18. CCSD(T)'s leaves out 2 cases with a free Cu atom or opposed spins, withheld by a rule made after this check showed that such values can be far off.", "check_of_the_search": "Of 139 random reactions that were searched again, with 2.5 times the effort and other random starts, 0 of 263 species and 2 of 32 saddles came out over 4 kJ/mol lower. The largest fall in a barrier was 41 kJ/mol (13%). The reaction enthalpies moved by a mean of 0.1 kJ/mol (0.04%). That leaves out 1 whose repeat hadn't ended.", "products_less_reactants": {"enthalpy_at_298_K_kJ_per_mol": {"ωB97M-V": 26.2, "PBE0-D3(BJ)": 25.6, "r²SCAN-D4": 23.3, "ωB97M(2)": 22.9, "CCSD(T)": 20.9}, "agreement": "The 5 values agree on its sign. They span 5 kJ/mol, or 20% of ωB97M-V's.", "its_parts_kJ_per_mol": {"ωB97M-V electronic energy": 33.8, "spin–orbit shift": 0.0, "PBE0-D3(BJ) zero-point energy": -11.2, "heating to 298 K": 3.6}, "PBE0-D3(BJ)_entropy_at_298_K_J_per_mol_K": 131, "ωB97M-V_Gibbs_energy_at_1_bar_kJ_per_mol": {"298 K": -13, "500 K": -40, "700 K": -66}, "D3(BJ)_dispersion's_part_of_PBE0's_value_kJ_per_mol": 6.8}, "the_broken_bond_in_PBE0-D3(BJ)": {"ligand": "OH2", "distances_Å": {"B–O": 1.656}, "bond_order": 0.55, "relaxed_force_constant_N_per_m": 95, "ligand's_intrinsic_charge_e": 0.33, "ligand's_Bader_charge_e": 0.05, "electronic_energy_to_part_the_unrelaxed_fragments_kJ_per_mol": 111, "their_relaxation_afterwards_kJ_per_mol": {"the rest": -76, "the ligand": -2}}, "ceilings_on_the_rate": {"method": "A rough ceiling, as no path was searched: the equilibrium constant, times the rate at which the two products would rejoin if every collision of hard spheres 5 Å across did so, and at most kT/h. A barrier to rejoining, a change of spin or the need to line up makes the real rate lower, perhaps by powers of ten. It's the forward rate alone, in the high-pressure limit, so a small molecule at a reactor's pressure can be far slower, and a surface far faster. The rates aren't checked against measurements, and an error of 10 kJ/mol changes one 8-fold at 300 °C. The methods share their entropies, whose error can be tenfold too, and isn't in the spread.", "200 °C": "In every method it's at the cap that kT/h sets, 10^13.0 per s, so the energies don't limit it.", "300 °C": "In every method it's at the cap that kT/h sets, 10^13.1 per s, so the energies don't limit it.", "400 °C": "In every method it's at the cap that kT/h sets, 10^13.1 per s, so the energies don't limit it."}, "species": [{"species": "BCl3(OH2)", "name": "aquatrichloroboron", "formula": "H2BCl3O", "spin": "singlet", "starts_relaxed": {"by the learned potential": 40, "by DFT, until clearly higher": 5}, "in_PBE0-D3(BJ)": {"bonds_to_the_centre": [{"ligand": "Cl", "count": 1, "distances_Å": {"B–Cl": 1.79}, "bond_order": 1.06, "relaxed_force_constant_N_per_m": 283, "ligand's_intrinsic_charge_e": -0.15}, {"ligand": "Cl", "count": 2, "distances_Å": {"B–Cl": 1.82}, "bond_order": 1.0, "relaxed_force_constant_N_per_m": 226, "ligand's_intrinsic_charge_e": -0.19}, {"ligand": "OH2", "count": 1, "distances_Å": {"B–O": 1.656}, "bond_order": 0.55, "relaxed_force_constant_N_per_m": 95, "ligand's_intrinsic_charge_e": 0.33}], "angles_degrees": {"Cl–B–Cl": [114, 115], "Cl–B–O": [102, 106]}, "centre's_charge_e": {"intrinsic": 0.19, "Bader": 2.08}, "dipole_moment_D": 4.6, "highest_filled_level_eV": -8.36, "orbital_gap_eV": 7.25, "zero_point_energy_kJ_per_mol": 88.1, "entropy_at_298_K_J_per_mol_K": 347, "strongest_harmonic_infrared_bands_[cm⁻¹,km/mol]": [[574, 164], [659, 209], [891, 367], [975, 185], [3810, 175]], "atoms_Å": "B 0.000 0.000 0.000; Cl -0.375 -1.082 -1.375; Cl 0.460 1.699 -0.464; Cl -1.161 -0.109 1.399; O 1.405 -0.574 0.664; H 2.043 0.154 0.646; H 1.212 -0.795 1.586"}}, {"species": "BCl3", "name": "boron trichloride", "formula": "BCl3", "spin": "singlet", "starts_relaxed": {"by the learned potential": 16, "by DFT, until clearly higher": 3}, "in_PBE0-D3(BJ)": {"bonds_to_the_centre": [{"ligand": "Cl", "count": 3, "distances_Å": {"B–Cl": 1.737}, "bond_order": 1.21, "relaxed_force_constant_N_per_m": 364, "ligand's_intrinsic_charge_e": -0.05}], "angles_degrees": {"Cl–B–Cl": [120]}, "centre's_charge_e": {"intrinsic": 0.14, "Bader": 2.07}, "dipole_moment_D": 0.0, "highest_filled_level_eV": -9.11, "orbital_gap_eV": 7.33, "zero_point_energy_kJ_per_mol": 20.2, "entropy_at_298_K_J_per_mol_K": 290, "strongest_harmonic_infrared_bands_[cm⁻¹,km/mol]": [[252, 1], [456, 4], [973, 698]], "atoms_Å": "B 0.000 0.000 0.000; Cl 0.455 -1.062 -1.298; Cl -0.005 1.720 -0.246; Cl -0.449 -0.658 1.544"}}, {"species": "H2O", "name": "water", "formula": "H2O", "smiles": "O", "spin": "singlet"}], "run_times": ["search over shapes, conformers and spins, with the learned potential OrbMol-v2, 3 runs (3 to 7 atoms): 13 to 40 s each on 4 vCPUs (AMD EPYC).", "PBE0-D3(BJ) relaxations and vibrations, in the DFT code, 3 runs (3 to 7 atoms): 7 to 250 s each on 4 vCPUs (AMD EPYC).", "single points in four functionals, with PBE0's charges and bond orders, in the DFT code, 3 runs (3 to 7 atoms): 13 to 56 s each on 4 vCPUs (AMD EPYC).", "CCSD(T) in a triple-zeta basis, and MP2 in a quadruple-zeta one, in the DFT code, 2 runs (4 to 7 atoms): 7 to 29 s each on 8 vCPUs (AMD EPYC).", "CCSD(T) in a triple-zeta basis, and MP2 in a quadruple-zeta one, in the DFT code (3 atoms): 3 s on 4 vCPUs (AMD EPYC).", "PBE0-D3(BJ) single points of the two unrelaxed fragments, in the DFT code (4 atoms): 9 s on 4 vCPUs (AMD EPYC)."]}